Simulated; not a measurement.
{"formula": "NiPd2Se6", "space_group": "C2/m", "property": "Bader charges", "method": {"name": "r²SCAN+rVV10, with Bader's analysis of the density", "program": "our DFT code", "known_error": "In our tests on over 100 crystals, our DFT code's and VASP's mean charges of an element differed by 0.01 e in the median, and by about 0.3 e at most, in perchlorates, where our DFT code's match a calculation with all the electrons."}, "notes": ["A Bader charge is not an oxidation state: in a salt it's usually smaller, and in an alloy it also counts how the atoms share the space.", "Our own script averages the atoms' charges, and gives any maximum of the density on a bond between two like atoms of a non-metal or metalloid to those atoms.", "Electrons between the atoms, as in an electride, count as an atom's unless the density has a maximum there."], "values": {"mean_charges_e": {"Ni": 0.51, "Pd": 0.31, "Se": -0.19}, "mean_basin_volumes_Å3": {"Ni": 10.4, "Pd": 15.2, "Se": 24.6}}, "structure": {"cell": {"a": 11.263, "b": 3.611, "c": 11.816, "beta": 128.24}, "sites": [["Ni", "2a", 0, 0, 0], ["Pd", "4i", 0.3345, 0, 0.6704], ["Se", "4i", 0.0886, 0, 0.4192], ["Se", "4i", 0.2364, 0, 0.2355], ["Se", "4i", 0.4255, 0, 0.077]], "relaxed_in": "r²SCAN+rVV10", "starting_structure": "a calculated one from the Alexandria database"}, "ground_state": {"method": "r²SCAN+rVV10", "program": "our DFT code", "energy_above_hull_meV_per_atom": 41, "magnetic_order": "none"}, "run_times": {"this_property": ["Our DFT code, r²SCAN+rVV10 single point with Bader charges (9 atoms, 540 k-points): 19 s on 16 vCPUs (AMD EPYC)."]}}